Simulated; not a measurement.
{"material": "amorphous Si₅₈La₄₂ oxide", "family": "optical oxide films and glasses", "design": {"base": "La", "second": "Si", "second_percent": 58, "third": null, "third_percent": 0, "fourth": null, "fourth_percent": 0}, "nominal_atomic_percent": {"La": 15.05, "O": 64.16, "Si": 20.79}, "method": "One cell of this glass, which learned potentials quenched from the melt and DFT then relaxed. One cell's values scatter about the glass's. Springs kept the hot anions from pairing. So fast a quench leaves more disorder than a real glass has, and the composition may really crystallise or unmix. VASP then calculated the cells in r²SCAN+rVV10 at one k-point, without spin. A cell counts as relaxed if no force is over 0.15 eV/Å. A learned potential proposes how the ions follow a strain or a field, and directions in which it slides are pinned. That can leave one cell's modulus a fifth too high. The moduli are Voigt's averages, an upper bound. Neighbours are counted within 1.32 times the cation's usual distance to its three nearest anions, and their means are over the cations. The mean bond length averages each kind of bond's median. The formation energy is from the elements' crystals and molecules, whose runs had their own cutoff and k-meshes, with no correction. The electrons' responses are plain r²SCAN's. The spectrum is of independent electrons on a finer mesh, with the empty bands raised by HSE06's shift. Tauc's line is fitted where α is 30,000 to 200,000 per cm, and no gap is given where it ends well below the cells' lowest transitions. The index is at 633 nm, from ε∞ in a finite field, with that spectrum's dispersion.", "check_against_measurements": {"summary": "Against measurements on dense films and bulk glasses of oxides and oxynitrides, this method's mean error, and its root-mean-square error in a change, were: density 1% low and 5% (45 cases); Young's modulus 18% low and 21% (29 cases); index 1% high and 3% (34 cases); dielectric constant κ 3% low and 37% (76 cases); Tauc gap 13% low and 23% (31 cases, and 1 with no value). Over amorphous materials of all sorts, they were 1% high and 2% for 50 bond lengths, and 1% high and 13% for 53 coordination numbers. No formation energy or thermal conductivity was compared.", "properties": {"density": {"bar": "met", "least_change_taken_as_resolved": "12%"}, "Young's modulus": {"bar": "missed, with an error in a change of 21% (23% among films), against a bar of 11% and 64% for predicting no change", "least_change_taken_as_resolved": "26%"}, "refractive index": {"bar": "missed, with an error in a change of 4.1% among films, against a bar of 3.5% and 19% for predicting no change", "least_change_taken_as_resolved": "7%"}, "dielectric constant κ": {"bar": "missed, with an error in a change of 37% (45% among films), against a bar of 15% and 90% for predicting no change", "least_change_taken_as_resolved": "57%"}, "Tauc gap": {"bar": "missed, with an error in a change of 23%, against a bar of 9% and 39% for predicting no change", "least_change_taken_as_resolved": "26%"}, "mean bond length": {"bar": "missed, with an error in a change of 2.7% among films, against a bar of 2% and 22% for predicting no change", "least_change_taken_as_resolved": "4%"}, "mean coordination number": {"bar": "missed, with an error in a change of 13% (15% among films), against a bar of 10% and 69% for predicting no change", "least_change_taken_as_resolved": "17%"}}}, "atoms_in_the_cell": {"La": 14, "O": 63, "Si": 21}, "density_g_per_cm3": 4.163, "youngs_modulus_gpa": 73.721, "mean_coordination": 5.343, "mean_bond_length_angstrom": 2.129, "formation_energy_ev_per_atom": -3.32, "static_dielectric_constant": 12.882, "refractive_index": 1.74, "tauc_gap_ev": 6.433, "bulk_modulus_gpa": 49.431, "shear_modulus_gpa": 29.455, "electronic_dielectric_constant": 2.977, "hse06_gap_between_levels_at_gamma_ev": 5.889, "failures": [], "structure_from_the_learned_potential": {"cubic_cell_side_angstrom": 11.248, "positions_angstrom": {"La": [[4.577, 6.924, 11.199], [5.568, 1.498, 7.953], [11.027, 10.131, 5.399], [7.481, 4.946, 6.321], [0.702, 5.151, 4.816], [0.324, 6.534, 10.961], [7.131, 8.9, 6.301], [9.302, 1.203, 7.397], [3.189, 0.206, 11.172], [7.674, 4.686, 10.263], [10.05, 10.804, 1.304], [8.396, 9.6, 9.574], [1.915, 1.837, 7.351], [5.169, 2.864, 1.519]], "O": [[0.718, 7.651, 4.511], [8.396, 6.935, 7.698], [10.589, 5.675, 8.665], [0.122, 0.713, 6.602], [7.939, 11.247, 0.242], [3.833, 6.116, 4.306], [3.451, 0.874, 2.214], [1.645, 7.278, 8.669], [5.704, 6.712, 6.232], [2.303, 8.104, 11.201], [9.334, 3.874, 1.536], [4.753, 4.342, 5.953], [9.261, 6.177, 0.156], [10.19, 3.688, 10.293], [6.156, 4.322, 8.286], [8.865, 10.029, 7.27], [8.215, 2.359, 3.332], [0.745, 10.483, 11.166], [0.701, 7.847, 1.873], [10.162, 0.081, 9.453], [8.96, 8.764, 0.559], [2.353, 4.912, 2.52], [5.45, 1.096, 10.924], [2.618, 9.808, 2.031], [4.579, 9.378, 10.57], [10.684, 1.681, 0.876], [7.66, 7.059, 2.155], [1.535, 0.989, 9.479], [4.251, 1.696, 5.671], [0.118, 3.2, 7.856], [7.465, 1.031, 9.176], [3.917, 8.431, 8.151], [10.633, 8.253, 9.661], [3.354, 7.363, 2.178], [6.278, 9.43, 8.504], [2.466, 5.465, 11.208], [3.025, 6.398, 6.606], [4.098, 11.079, 8.645], [7.368, 2.674, 0.106], [10.93, 7.889, 7.126], [0.554, 4.133, 0.938], [2.339, 3.474, 5.46], [3.843, 3.132, 8.594], [3.009, 2.93, 0.655], [10.028, 5.562, 6.144], [8.151, 4.912, 3.681], [3.993, 5.915, 8.914], [6.255, 0.93, 3.981], [8.804, 3.792, 8.165], [10.501, 3.684, 3.949], [7.437, 2.372, 5.945], [8.021, 7.252, 4.809], [0.979, 9.922, 8.439], [6.965, 7.144, 10.876], [8.8, 0.336, 4.985], [10.26, 9.312, 3.271], [1.452, 11.093, 4.005], [5.796, 10.965, 6.225], [5.238, 4.512, 10.615], [4.415, 3.333, 3.594], [10.054, 6.595, 3.123], [4.92, 5.394, 1.846], [4.035, 10.631, 4.258]], "Si": [[2.229, 8.347, 1.51], [4.391, 5.947, 5.799], [2.184, 4.244, 0.962], [9.933, 6.58, 7.385], [3.882, 3.228, 5.06], [4.719, 4.395, 9.076], [11.034, 7.907, 3.248], [10.318, 4.04, 8.677], [8.436, 6.533, 3.464], [8.234, 7.336, 0.641], [5.076, 0.382, 4.965], [10.504, 3.208, 0.607], [3.144, 7.038, 8.087], [4.739, 9.614, 8.986], [0.479, 11.026, 9.663], [7.093, 1.176, 10.792], [0.447, 8.409, 8.488], [2.821, 11.005, 3.185], [3.693, 5.846, 2.743], [7.712, 1.455, 4.599], [9.136, 3.678, 3.136]]}}, "structure_relaxed_by_dft": {"cubic_cell_side_angstrom": 11.222, "positions_angstrom": {"La": [[4.554, 6.925, 11.122], [5.581, 1.465, 7.942], [10.956, 10.109, 5.382], [7.468, 4.91, 6.314], [0.685, 5.098, 4.781], [0.307, 6.509, 10.926], [7.089, 8.839, 6.314], [9.286, 1.204, 7.395], [3.184, 0.226, 11.157], [7.672, 4.685, 10.23], [10.006, 10.791, 1.344], [8.379, 9.572, 9.561], [1.934, 1.805, 7.373], [5.182, 2.881, 1.506]], "O": [[0.725, 7.591, 4.505], [8.371, 6.931, 7.697], [10.577, 5.681, 8.629], [0.134, 0.681, 6.628], [7.915, 0.001, 0.253], [3.953, 6.173, 4.266], [3.449, 0.881, 2.211], [1.631, 7.248, 8.631], [5.714, 6.693, 6.283], [2.276, 8.095, 11.133], [9.295, 3.895, 1.537], [4.746, 4.339, 5.943], [9.223, 6.164, 0.149], [10.2, 3.718, 10.282], [6.152, 4.25, 8.257], [8.84, 10.007, 7.234], [8.142, 2.35, 3.294], [0.712, 10.448, 11.183], [0.706, 7.804, 1.863], [10.125, 0.077, 9.439], [8.937, 8.752, 0.572], [2.389, 4.921, 2.535], [5.45, 1.115, 10.854], [2.595, 9.792, 2.015], [4.549, 9.39, 10.56], [10.64, 1.694, 0.89], [7.627, 7.032, 2.149], [1.513, 1.001, 9.508], [4.255, 1.685, 5.663], [0.155, 3.199, 7.854], [7.488, 1.065, 9.151], [3.924, 8.381, 8.158], [10.593, 8.237, 9.636], [3.366, 7.362, 2.126], [6.252, 9.463, 8.506], [2.451, 5.456, 11.179], [3.017, 6.397, 6.55], [4.039, 11.059, 8.591], [7.375, 2.685, 0.121], [10.898, 7.898, 7.102], [0.555, 4.136, 0.995], [2.341, 3.458, 5.443], [3.839, 3.077, 8.58], [3.012, 2.931, 0.658], [9.989, 5.557, 6.115], [8.11, 4.893, 3.694], [3.957, 5.847, 8.858], [6.235, 0.879, 3.961], [8.799, 3.787, 8.154], [10.45, 3.621, 3.946], [7.41, 2.343, 5.928], [8.006, 7.256, 4.797], [0.998, 9.906, 8.457], [6.941, 7.157, 10.83], [8.814, 0.342, 4.932], [10.217, 9.253, 3.268], [1.391, 11.081, 3.956], [5.777, 10.907, 6.207], [5.242, 4.511, 10.577], [4.44, 3.327, 3.586], [10.027, 6.55, 3.101], [4.943, 5.391, 1.804], [3.977, 10.6, 4.259]], "Si": [[2.218, 8.336, 1.473], [4.407, 5.948, 5.781], [2.186, 4.244, 0.98], [9.907, 6.582, 7.354], [3.889, 3.216, 5.047], [4.711, 4.352, 9.046], [11.016, 7.857, 3.24], [10.32, 4.044, 8.661], [8.41, 6.511, 3.46], [8.201, 7.327, 0.641], [5.046, 0.356, 4.953], [10.479, 3.226, 0.625], [3.126, 7.0, 8.05], [4.7, 9.609, 8.969], [0.466, 10.997, 9.678], [7.098, 1.19, 10.765], [0.448, 8.398, 8.475], [2.78, 10.99, 3.167], [3.734, 5.865, 2.721], [7.686, 1.433, 4.574], [9.085, 3.66, 3.129]]}}, "run_times": ["melt and quench on the learned potential PET-MAD-S 1.6 (with VASP's single points, to correct its pressure), 6 runs (98 to 103 atoms): 3,628 to 8,494 s each on 4 vCPUs (AMD EPYC, Intel Xeon).", "r²SCAN+rVV10 relaxation in VASP, 6 runs (98 to 103 atoms): 491 to 2,047 s each on 16 vCPUs (AMD EPYC, Intel Xeon).", "r²SCAN response to a field in VASP, 4 runs (98 to 103 atoms): 1,846 to 2,740 s each on 16 vCPUs (AMD EPYC).", "r²SCAN response to a field in VASP (again, by damped steps, as the Born charges had missed their sum rule), 2 runs (103 atoms): 3,635 to 4,974 s each on 16 vCPUs (AMD EPYC).", "r²SCAN+rVV10 force constants in VASP, 4 runs (98 to 103 atoms): 708 to 1,184 s each on 16 vCPUs (AMD EPYC).", "r²SCAN+rVV10 elastic constants in VASP, 6 runs (98 to 103 atoms): 989 to 3,059 s each on 16 vCPUs (AMD EPYC, Intel Xeon).", "HSE06 levels in VASP, 4 runs (98 to 103 atoms): 315 to 421 s each on 16 vCPUs (AMD EPYC).", "r²SCAN optical spectrum in VASP, 4 runs (98 to 103 atoms): 647 to 1,356 s each on 16 vCPUs (AMD EPYC)."]}